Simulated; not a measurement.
{"formula": "V5Cr4Fe", "space_group": "P4/mmm", "property": "relaxed structure and formation energy", "method": {"name": "r²SCAN", "program": "dft", "known_error": "On magnetic metals in our tests, it missed measured formation enthalpies by 0.08 eV per atom and volumes by 2% on average. Its competing phases and elements may have used one too. Put on one zero, their energies agreed within 0.13 meV per atom in nine of ten, but about one magnetic run in fifty ended in another state."}, "notes": ["A learned potential took the relaxation's first steps, and DFT finished it. No distortion of lower symmetry was looked for, except any that an order of spins or orbitals brings, so the crystal may be unstable against one.", "The hull is built from a list of measured and predicted phases of these elements, in the same method. Most of those were relaxed by a learned potential and then loosely by DFT, which in a few left the potential's cell as it was.", "In our tests the cohesive energies of 22 transition metals missed by 0.4 eV per atom on average, and a compound carries its elements' errors in proportion.", "The states at the Fermi level are averaged over about 0.1 eV.", "A label such as V1 counts that element's sites, in the structure's order.", "The formation energy is relative to bcc V, antiferromagnetic bcc Cr and ferromagnetic bcc Fe.", "Our list of phases has no other structure of this formula, so none was compared.", "r²SCAN puts the magnetic metals Cr, Fe and Co too low in energy beside many of their compounds, so one that has been made can seem unstable, most of all where that element is among its competing phases. In our tests, the formation energies of CoSb, Co₂P, Zr₂Co, HfCo₂, FeGe, FeSi and Cr₃Si lay about 0.1 to 0.2 eV per atom above measured ones, but those of Pt's alloys with Cr or Fe (CrPt₃, FePt, FePt₃ and Fe₃Pt) lay about as far below.", "r²SCAN can give a metal moments that are too large, or that the real one lacks, and can choose the wrong order."], "structure": {"cell": {"a": 2.947, "c": 14.618}, "sites": [["V", "1a", 0, 0, 0], ["V", "2g", 0, 0, 0.2003], ["V", "2g", 0, 0, 0.4005], ["Cr", "2h", 0.5, 0.5, 0.1007], ["Cr", "2h", 0.5, 0.5, 0.3024], ["Fe", "1d", 0.5, 0.5, 0.5]], "relaxed_in": "r²SCAN", "before_relaxation": {"source": "a calculated one from the Open Quantum Materials Database", "space_group": "P4/mmm", "cell": {"a": 2.885, "c": 14.465}, "sites": [["V", "1a", 0, 0, 0], ["V", "2g", 0, 0, 0.2017], ["V", "2g", 0, 0, 0.4], ["Cr", "2h", 0.5, 0.5, 0.1004], ["Cr", "2h", 0.5, 0.5, 0.3023], ["Fe", "1d", 0.5, 0.5, 0.5]]}}, "values": {"formation_energy_eV_per_atom": -0.022, "energy_above_hull_meV_per_atom": 14, "cohesive_energy_eV_per_atom": 4.22, "band_gap_eV": 0.0, "states_at_fermi_level_per_eV_per_atom": 0.71, "unenhanced_sommerfeld_coefficient_mJ_per_K2_per_mol_of_atoms": 1.67, "density_g_per_cm3": 6.78, "volume_Å3_per_atom": 12.7, "magnetic_order": "ferrimagnetic", "kind_of_order_is_decided_in_this_method": true, "net_moment_μB_per_formula_unit": 2.52, "dimensions_of_bonding": 3, "is_polar": false, "nearest_neighbours_Å": {"V–Cr": 2.53, "V–Fe": 2.54}, "neighbours": {"V1": "8 Cr at 2.55 Å and 6 V (2 at 2.93 and 4 at 2.95 Å)", "V2": "8 Cr (4 at 2.54 and 4 at 2.56 Å) and 6 V (2 at 2.93 and 4 at 2.95 Å)", "V3": "4 Cr at 2.53 Å, 4 Fe at 2.54 Å and 6 V (1 at 2.91, 1 at 2.93 and 4 at 2.95 Å)", "Cr1": "8 V (4 at 2.54 and 4 at 2.55 Å) and 6 Cr at 2.95 Å", "Cr2": "8 V (4 at 2.53 and 4 at 2.56 Å), 1 Fe at 2.89 Å and 5 Cr at 2.95 Å", "Fe": "8 V at 2.54 Å, 2 Cr at 2.89 Å and 4 Fe at 2.95 Å"}, "lowest_mixture_of_other_formulas": [{"formula": "V4CrFe", "space_group": "C2/m", "share_of_atoms": 0.554, "formation_energy_eV_per_atom": -0.057, "structure_is_by_analogy": true}, {"formula": "Cr", "share_of_atoms": 0.308}, {"formula": "V17Fe", "space_group": "Cmmm", "share_of_atoms": 0.139, "formation_energy_eV_per_atom": -0.027, "structure_is_from": "our own calculations"}], "energy_above_that_mixture_meV_per_atom": 14}, "notes_on_the_results": {"notes": ["The relaxed crystal is itself among the listed phases, one from OQMD."]}, "run_times": {"relaxation_and_ground_state": ["The learned potential PET-OMat, first guess at the structure, which DFT may not use (10 atoms): 14 s on 4 vCPUs (AMD EPYC).", "r²SCAN single point, 50 runs (10 atoms, spin-polarised): from 31 s (72 k-points) to 3.0 min (507 k-points, light settings) on 4 vCPUs (AMD EPYC), summing to 86 min.", "r²SCAN single point, 37 runs (10 atoms, 507 k-points, spin-polarised, light settings): 66 s to 3.7 min each on 16 vCPUs (AMD EPYC), summing to 61 min.", "r²SCAN relaxation (10 atoms, 324 k-points, spin-polarised, 6 steps): 17 s on 16 vCPUs (AMD EPYC).", "r²SCAN relaxation (10 atoms, 324 k-points, 5 steps): 22 s on 4 vCPUs (AMD EPYC).", "r²SCAN single point, 10 runs (10 atoms): from 10 s (507 k-points, light settings) to 43 s (507 k-points, spin-polarised, light settings) on 4 vCPUs (AMD EPYC), summing to 4.2 min.", "r²SCAN single point, 3 runs (20 atoms, spin-polarised, light settings): from 16 s (196 k-points) to 28 s (200 k-points) on 16 vCPUs (AMD EPYC), summing to 65 s.", "r²SCAN single point, with its SCF unconverged, 33 runs (10 atoms, 507 k-points, spin-polarised, light settings): 4.3 to 8.1 min each on 4 vCPUs (AMD EPYC), summing to 3.6 h.", "r²SCAN relaxation, with its SCF unconverged (10 atoms, 324 k-points, spin-polarised): 2.0 min on 16 vCPUs (AMD EPYC).", "r²SCAN relaxation, 3 runs (spin-polarised): from 2.2 min (20 atoms, 243 k-points, 6 steps) to 3.7 min (10 atoms, 324 k-points, 2 steps) on 16 vCPUs (AMD EPYC), summing to 8.8 min.", "r²SCAN single point with band energies (10 atoms, 676 k-points, bands at 175 k-points, spin-polarised): 22 s on 16 vCPUs (AMD EPYC).", "Together these used 40 vCPU-hours."]}}